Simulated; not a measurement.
{"material": "amorphous Ge₅₈Si₄₂ oxide", "nominal_atomic_percent": {"Ge": 19.33, "O": 66.67, "Si": 14.0}, "how_its_cells_were_made": "The learned potential PET-MAD-S 1.6 cooled 6 melts of about 100 atoms (starting temperature 3900 to 4400 K) at 85 to 96 K/ps, with its pressure corrected to DFT's, to 45% of their starting temperature, and then to 300 K in a few ps. VASP, in r²SCAN+rVV10 without spin, then relaxed each glass's atoms and volume at 0 K. Springs kept the hot anions from pairing. So fast a quench leaves more disorder than a real glass has, and the composition may really crystallise or unmix.", "cells": 6, "density": {"method": "The volume that VASP's r²SCAN+rVV10 gave after the learned potential's quench.", "known_error": "It was 4% from the measured density (root mean square) in 45 oxide glasses and dense films.", "g_per_cm3": 3.08}, "thermal_conductivity": {"method": "Calculated by the harmonic theory of Allen and Feldman, in r²SCAN+rVV10 without spin, by our plane-wave PAW DFT code. That relaxed each cell's atoms again at its volume, to 0.003 eV/Å, and found its force constants by perturbation theory, at 500 eV and Γ. They were interpolated to 4×4×4 wavevectors, with the long-ranged forces of the Born charges. A mode's diffusivity sums its couplings to the others by the heat flux, and we gave that sum's delta function a Gaussian's standard deviation of 1.2 to 1.3 meV, which is four spacings of the lower half of the modes. The modes have Bose–Einstein statistics, and the structure is frozen at every temperature. Anharmonicity, the long free paths of sound waves, any electrons' heat and a film's interfaces are left out.", "known_error": "It usually reads low, and it failed its check on films. For about 55 bulk oxide glasses at room temperature, it gave a median 0.8 of the measured value, and 0.65 to 1.1 for eight in ten. About a quarter of those were measured as diffusivities, which we multiplied by our own heat capacities. For 19 oxide and nitride films the median was 0.8 too, but that range was 0.5 to 1.6, and it predicted the changes between one laboratory's films no better than assuming none. In–Zn and In–Ga–Zn oxides read 0.45 to 0.75, and no oxide of Hf or Zr could be checked. Other temperatures are nearly unchecked, and the cold values can be much lower still, as Si₃N₄'s was at 100 K.", "numerical_tests": "In tests on three to fourteen oxide cells each, other k-points, a higher cutoff or HSE06 moved the value at 300 K by under 2%. Twice the atoms moved Al₂O₃'s by 2%, and SiO₂'s by −1 ± 8%. VASP's force constants, with our own sum, agreed within 3% in two cells.", "cautions": ["Some of these results are doubtful; see the notes after them."], "at_300_k_w_per_m_k": 0.64, "its_standard_error_over_the_cells": 0.02, "by_cell_at_300_k_w_per_m_k": {"1": 0.66, "2": 0.586, "3": 0.639, "4": 0.654, "5": 0.593, "6": 0.708}, "thermal_diffusivity_at_300_k_mm2_per_s": 0.366, "by_temperature_w_per_m_k": {"100 K": 0.394, "150 K": 0.501, "200 K": 0.565, "250 K": 0.608, "300 K": 0.64, "400 K": 0.684, "500 K": 0.712, "600 K": 0.73}, "notes_on_the_results": {"cautions": ["In cell 5, some interpolated modes away from Γ are imaginary, and are left out."]}}, "minimum_thermal_conductivity": {"method": "Cahill and Pohl's formula, for comparison, with the speeds of sound from Voigt's averages of VASP's r²SCAN+rVV10 elastic constants. For those a learned potential proposed how the ions follow a strain.", "known_error": "For about 75 oxides and nitrides, the value at 300 K was a median 1.0 times the measured one, and 0.7 to 1.6 for eight in ten. Such cells' Young's moduli average about a fifth under the measured ones, so the speeds are probably a tenth low.", "longitudinal_and_transverse_speeds_km_per_s": [4.42, 2.67], "at_300_k_w_per_m_k": 0.81, "at_high_temperature_w_per_m_k": 0.87}, "thermodynamics": {"method": "Our harmonic sums over the same r²SCAN+rVV10 modes of our DFT code, at constant volume.", "known_error": "They weren't checked against measurements. They leave out anharmonicity, expansion, the glass transition and the configurational entropy.", "heat_capacity_j_per_g_k": {"100 K": 0.234, "150 K": 0.346, "200 K": 0.436, "250 K": 0.509, "300 K": 0.569, "400 K": 0.658, "500 K": 0.716, "600 K": 0.755}, "vibrational_entropy_at_300_k_j_per_k_and_mole_of_atoms": 17.2, "zero_point_energy_mev_per_atom": 89.9}, "vibrations": {"method": "Our sums over the same harmonic r²SCAN+rVV10 modes and Allen–Feldman diffusivities of our DFT code, with the cells pooled. A participation ratio is 1 where all atoms share a mode's energy equally.", "known_error": "They weren't checked against measurements. In four cells of various glasses, VASP's wavenumbers agreed within about 5 cm⁻¹ (root mean square). So small a cell describes the lowest band poorly, and overstates a localised mode's participation ratio.", "columns": ["per cent of the modes", "their mean diffusivity in mm²/s", "per cent of the conductivity at 300 K", "their mean participation ratio at Γ", "per cent of the infrared intensity at Γ, by the Born charges of every cell"], "by_wavenumber_per_cm": {"0 to 100": [8.9, 0.761, 28.2, 0.43, 0.1], "100 to 200": [14.4, 0.556, 32.0, 0.46, 1.0], "200 to 300": [15.5, 0.382, 22.0, 0.44, 4.8], "300 to 400": [12.0, 0.213, 8.6, 0.37, 6.2], "400 to 500": [7.8, 0.124, 2.8, 0.26, 4.9], "500 to 600": [7.5, 0.108, 1.9, 0.19, 4.3], "600 to 700": [7.3, 0.088, 1.3, 0.17, 5.2], "700 to 800": [4.8, 0.062, 0.5, 0.12, 6.5], "800 to 900": [5.1, 0.092, 0.6, 0.1, 16.2], "900 to 1000": [6.4, 0.135, 0.8, 0.12, 23.8], "1000 to 1100": [6.7, 0.199, 0.9, 0.14, 19.8], "1100 to 1200": [3.5, 0.185, 0.3, 0.1, 7.0], "1200 to 1300": [0.2, 0.042, 0.0, 0.03, 0.3]}}, "dielectric_response": {"method": "Perturbation theory in r²SCAN+rVV10 by our DFT code, on a shifted 2×2×2 mesh, with the ions' part from the harmonic modes at Γ. One soft mode can dominate that part in a cell, so these are medians over every cell.", "known_error": "These weren't themselves checked against measurements. In 356 oxide cells both constants were a median 2% above those of a method in VASP, whose static constant erred by about 25% against measured oxides. That one was 1.6 to 1.8 times too high for five of nine films with much La or Zr, and only 0.4 to 0.6 of the four highest measured constants, those of Nb₂O₅, SrTa₂O₆, LaLuO₃ and a bismuth borate.", "electronic_dielectric_constant": 2.39, "static_dielectric_constant": 4.73, "mean_born_charges_e": {"Ge": 3.22, "O": -1.62, "Si": 3.28}}, "run_times": ["r²SCAN+rVV10 relaxation, perturbation theory with a field and Allen–Feldman sums in our DFT code, 6 runs (99 to 102 atoms): 546 to 783 s each on 16 vCPUs (AMD EPYC, Intel Xeon)."]}